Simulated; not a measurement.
{"formula": "CsAu", "space_group": "Pm-3m", "property": "the gap in a hybrid whose exact exchange follows the crystal's screening at every distance", "method": {"name": "a range-separated dielectric-dependent hybrid, starting from the crystal as relaxed in r²SCAN", "program": "dft", "run_in": "DD-RSH-CAM with spin–orbit coupling", "in_general": "DD-RSH-CAM (Chen et al., 2018, Phys. Rev. Materials 2, 073803) has full exact exchange at short range, and at long range a share 1/ε∞, by r²SCAN. Elements beyond Ni bring spin–orbit coupling, except beside some lanthanides. Zero-point motion is omitted. On 37 semiconductors without O or Cu, at measured cells, its mean error was 0.16 eV, and plain HSE06's 0.22. Many oxides' gaps are 0.5 to 1 eV too wide. The DFT code gives the permittivity, the screening and the levels. Our own scripts fit the range, and find the band edges, taking levels between the k-mesh's points from a like hybrid of shorter range.", "caveats": ["Where a band edge is made of d levels whose shell isn't full, DD-RSH-CAM's gap can be far too wide: by 1 to 3 eV in the monoxides from MnO to NiO (Liu et al., 2020, J. Phys.: Condens. Matter 32, 015502). In our tests it is 0.7 eV too wide in TiO₂, whose shell is empty, and in LiCoO₂, whose cobalt has no moment, it is 6.5 eV where HSE06 gives 4.2."]}, "notes": ["The DFT code calculated the crystal as relaxed in r²SCAN, with no atom moved, and made its orbitals self-consistent in the dielectric-dependent hybrid DD-RSH-CAM. Here its share of exact exchange falls from 100% at short range to 19.6% at long range, and the rest is PBE's. The share is half way down when two electrons are 0.42 Å apart.", "The share at long range is the inverse of the electronic permittivity, which by perturbation theory in r²SCAN is 5.09.", "Where a band edge is made of d levels whose shell isn't full, DD-RSH-CAM's gap can be far too wide: by 1 to 3 eV in the monoxides from MnO to NiO (Liu et al., 2020, J. Phys.: Condens. Matter 32, 015502). In our tests it is 0.7 eV too wide in TiO₂, whose shell is empty, and in LiCoO₂, whose cobalt has no moment, it is 6.5 eV where HSE06 gives 4.2."], "values": {"band_gap_by_DD-RSH-CAM_in_eV": 1.29, "excess_of_the_least_direct_gap_over_the_band_gap_by_DD-RSH-CAM_in_eV": 0.33, "electronic_permittivity_by_r²SCAN": 5.09, "inverse_range_of_the_screening_in_Å⁻¹": 1.14}, "structure": {"cell": {"a": 4.274}, "sites": [["Cs", "1a", 0, 0, 0], ["Au", "1b", 0.5, 0.5, 0.5]], "relaxed_in": "r²SCAN", "starting_structure": "a measured one from the Crystallography Open Database"}, "notes_on_the_results": {"notes": ["The inverse range, μ = 1.14 Å⁻¹, is fitted to the screening, as calculated at 340 wavevectors in the random-phase approximation on r²SCAN's bands.", "Band gap in DD-RSH-CAM, with spin–orbit coupling: 1.29 eV, indirect, from R to X. The least direct gap is 1.62 eV, at R. Without the coupling the band gap is 1.30 eV."]}, "run_times": {"this_calculation": ["r²SCAN DFPT permittivity and Born charges with their ground state (2 atoms, 256 k-points, 800-point k-mesh for the field's response in a reduced basis): 32 s on 4 vCPUs (AMD EPYC).", "RPA@r²SCAN dielectric matrix at one q-point with its ground state (2 atoms, 2×2×2 k-mesh, 701 empty bands, 150 eV screening cutoff): 3 s on 4 vCPUs (AMD EPYC).", "DD-RSH-CAM single point (2 atoms, 256 k-points): 9 s on 16 vCPUs (AMD EPYC).", "r²SCAN+SOC single point with band energies (2 atoms, 5×5×5 k-mesh, with a search for the band edges over many further k-points): 10 s on 4 vCPUs (AMD EPYC).", "DD-RSH-CAM+SOC single point (2 atoms, 256 k-points): 34 s on 16 vCPUs (AMD EPYC).", "Together these used 14 vCPU-minutes."]}}